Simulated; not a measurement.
{"formula": "Li4GeO4", "space_group": "Cmcm", "property": "point defect", "of": {"defect": "O vacancy", "site": ["O", "8f", 0, 0.2042, 0.5067]}, "method": {"name": "DD-RSH-CAM supercell at one k-point, with the atoms held where r²SCAN left them after a search in PBEsol, and corrected for its size", "program": "VASP 6.6.1, with our DFT code for the band gap and the permittivities, and pydefect 0.10.1 for the correction", "known_error": "Seven anion vacancies' levels were 0.2 eV from measured ones on average."}, "notes": ["In our tests on nine oxides of Zn, Cd or main-group metals, DD-RSH-CAM's gap was always wider than the measured one, by 0.7 eV on average. So this gap may be too wide, and levels may lie nearer one edge or both than is given.", "The remaining notes are on the crystal's structure and ground state.", "The gap in r²SCAN is typically 20 to 30% too narrow, by our tests."], "caution": "Some of these results are doubtful; see the notes after them.", "structure": {"cell": {"a": 7.754, "b": 7.307, "c": 6.038}, "sites": [["Li", "8e", 0.1612, 0, 0], ["Li", "8g", 0.1474, 0.2721, 0.25], ["Ge", "4c", 0, 0.6601, 0.25], ["O", "8f", 0, 0.2042, 0.5067], ["O", "8g", 0.1951, 0.5366, 0.25]], "relaxed_in": "r²SCAN", "starting_structure": "a measured one from the Crystallography Open Database"}, "values": {"host_band_gap_eV": 8.66, "stable_charges": [2, 1, 0], "further_charges_may_be_stable": true, "transition_levels": [{"charges": "+2/+1", "above_valence_band_eV": 3.89, "below_conduction_band_eV": 4.76}, {"charges": "+1/0", "above_valence_band_eV": 4.38, "below_conduction_band_eV": 4.27}]}, "ground_state": {"method": "r²SCAN", "program": "our DFT code", "energy_above_hull_meV_per_atom": 0, "magnetic_order": "none"}, "notes_on_the_results": {"notes": ["Charges from +2 to 0 were calculated, in a supercell of 72 atoms whose images lie 9.5 Å apart. There, at one mean-value k-point, away from Γ, VASP relaxed seven defect structures with PBEsol, and then, with r²SCAN, the best at each charge that the defect held. A relaxation stops, often at its first step in the second functional, once it is predicted to gain under 4 meV more in the first or 8 meV in the second, and that gain is counted. One that runs out of steps may have up to 50 meV left. The size correction (after Kumagai and Oba) uses a static permittivity of 6.5 to 7.4 by axis. Of two sites it is on the one that is lowest at a charge of +2, by 0.61 eV in PBEsol. Its other charges were started only there, and on another site its levels may differ.", "VASP then ran DD-RSH-CAM on three of the defect's structures and on the perfect cell, with the atoms held. Those are the states that were stable in r²SCAN or might become so, and the hybrid hasn't tested any other charge. The valence-band top is the perfect cell's highest level, moved by r²SCAN's step from its k-point to the true top, and the gap of 8.7 eV is DD-RSH-CAM's by our DFT code. DD-RSH-CAM's share of exact exchange falls from 100% at short range to 36% at long range, which is the inverse of the crystal's electronic permittivity, and is half way between at 0.3 Å.", "As the Fermi level rises through the gap, the defect's charge goes from +2 to +1, then 0. (+2/+1) lies 3.89 eV above the valence-band top and 4.76 eV below the conduction-band bottom. (+1/0) lies 4.38 eV above the valence-band top and 4.27 eV below the conduction-band bottom. No negative state was found to be stable in the gap.", "Counting from the valence-band top, the study from r²SCAN's energies, in HSE06's gap of 6.2 eV, has (+2/+1) at 2.05 eV; (+1/0) at 2.52 eV. That puts (+2/+1) 4.14 eV and (+1/0) 3.67 eV below HSE06's conduction-band bottom.", "At a charge of +2, its nearest Ge (at first 1.77 Å away) moves about 0.8 Å outwards, and its 4 nearest Li (at first 1.95 to 1.99 Å away) move by 0.2 to 0.5 Å outwards. At a charge of +1, with one unpaired electron and 90% of the atoms' spin on one Ge and three O, its nearest Ge (at first 1.77 Å away) moves by under 0.05 Å on average, and its 4 nearest Li (at first 1.95 to 1.99 Å away) move by 0.2 to 0.4 Å outwards. At a charge of 0, its nearest Ge (at first 1.77 Å away) moves about 0.25 Å inwards, and its 4 nearest Li (at first 1.95 to 1.99 Å away) move about 0.15 Å outwards.", "At a charge of +1, DD-RSH-CAM leaves a force of 1.5 eV/Å, net of any in the perfect cell, on an atom, so that state might gain up to some tenths of an eV by relaxing.", "No run was made at a negative charge, since the search stops where PBEsol shows no level of the defect's own for more electrons, so such a state isn't ruled out.", "The remaining notes are on the crystal's structure and ground state.", "Learned potentials relaxed some other structures of this formula and put them higher, and DFT didn't calculate them, so one may still be lower."]}, "run_times": {"this_property": ["Our DFT code, r²SCAN DFPT permittivity and Born charges with their ground state (18 atoms, 60 k-points, further k-points of its own for the field's response): 8 s on 16 vCPUs (AMD EPYC).", "Our DFT code, RPA@r²SCAN dielectric matrix at one q-point with its ground state (18 atoms, 4 k-points, 714 empty bands, 150 eV screening cutoff): 14 s on 16 vCPUs (AMD EPYC).", "Our DFT code, DD-RSH-CAM single point (18 atoms, 32 k-points): 26 s on 16 vCPUs (AMD EPYC).", "Our DFT code, r²SCAN single point (18 atoms, 60 k-points): 8 s on 4 vCPUs (Intel Xeon 6975P-C).", "Our DFT code, HSE06 single point (18 atoms, 32 k-points): 9 s on 16 vCPUs (AMD EPYC 9R45).", "Our DFT code, r²SCAN single point with band energies (18 atoms, 108 k-points, bands at 4 k-points): 9 s on 4 vCPUs (Intel Xeon 6975P-C).", "Our DFT code, r²SCAN DFPT Γ-point phonons, permittivity and Born charges with their ground state (18 atoms, 60 k-points, further k-points of its own for the field's response): 24 s on 16 vCPUs (AMD EPYC).", "pydefect, finite-size charge corrections, 9 runs: 2 to 5 s each on 4 vCPUs, summing to 23 s.", "Its runs, timed or not, include those on the perfect crystal, and the semilocal search for the defect's structures."]}}